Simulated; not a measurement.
{"formula": "Ca5Sb3", "space_group": "P6_3/mcm", "property": "electron–phonon coupling and superconductivity", "method": {"name": "An attempt at harmonic phonons and their coupling to the electrons by linear response in r²SCAN, without spin–orbit coupling, and then at the isotropic Eliashberg equations, with an assumed μ* of 0.13, the conventional value (arXiv:cond-mat/9604124), which we take at the phonons' root mean square energy", "program": "dft", "known_error": "In our tests on 39 superconductors it gave 0.3 to 5.5 times the measured transition temperature, and typically 1.3 times, on 20 its λ was typically 1.5 times the value inferred from experiment, and a few metals that hardly superconduct, or don't, got transitions of up to 12 K."}, "notes": ["The second relaxation and the linear response have no dispersion forces.", "The remaining notes are on the crystal's structure and ground state.", "A real form can lie above another if it is made at high pressure or temperature. DFT can also misrank two forms, as r²SCAN puts rutile above anatase, and hcp Co above bcc."], "caution": "Some of these results are doubtful; see the notes after them.", "values": {"electron_phonon_coupling_lambda": null, "superconducting_temperature_K": null}, "structure": {"cell": {"a": 9.012, "c": 6.939}, "sites": [["Ca", "4d", "1/3", "2/3", 0], ["Ca", "6g", 0.2519, 0, 0.25], ["Sb", "6g", 0.6114, 0, 0.25]], "relaxed_in": "r²SCAN+rVV10", "starting_structure": "a measured one from the Crystallography Open Database"}, "ground_state": {"method": "r²SCAN+rVV10", "program": "dft", "energy_above_hull_meV_per_atom": 9, "magnetic_order": "ferromagnetic", "kind_of_order_is_decided_in_this_method": false}, "notes_on_the_results": {"notes": ["No value is given. The ground state has moments, which a run in PBEsol didn't keep, and this calculation is of the crystal without them.", "It is a semimetal or a poor metal, with a plasma energy of 0.9 eV in r²SCAN, whose few carriers depend too much on the functional and the mesh. The run for the linear response has 4.1 times as many states at the Fermi level as the ground state's, so its coupling could be that of another state. Relaxed again, its volume is 1.7% larger. The run's numbers follow all the same. They may be far off.", "The DFT code relaxed the crystal again in r²SCAN, where its volume is 1.7% larger. Linear response gave its harmonic phonons and their coupling to the electrons, on a mesh that stands for a supercell 14 Å wide. The electrons' smearing of 0.4 eV, with which the phonons were calculated, can hide a weak charge-density wave. For the sums over the Fermi surface, the phonons and their coupling were interpolated onto a much denser mesh.", "Coupling: λ = 0.55, with 0.38 states per eV per atom at r²SCAN's Fermi level. The density of states is averaged over much less than 0.1 eV, and a mean over that range differs from it. The phonons that couple have a logarithmic mean of 8.3 meV and a root mean square of 10.1 meV, so λ⟨ω²⟩ = 56 meV². That product goes inversely as the mass of the atoms that move, so it weighs light atoms most, and compares the strength of scattering only between crystals of like masses. The highest phonon is 30.4 meV.", "Phonons under 8.2 meV give half of λ. By wavevector, the 18% of the zone that couples most strongly gives half. The three lowest of the 48 branches give 27%. By the atoms that move, Ca gives 0.30 and Sb gives 0.25.", "Transition: the isotropic Eliashberg equations give 0.98 K with an assumed repulsion of μ* = 0.13 at the phonons' root mean square energy, 1.5 K with 0.10 and 0.57 K with 0.16. McMillan's formula gives 1.1 K, and Allen and Dynes's 1.1 K.", "The anisotropic equations, which let the gap vary over the Fermi surface as it can in a clean crystal, and follow the density of states away from the Fermi level, give 0.99 K. At a quarter of that temperature, the middle 90% of the states at the Fermi level have gaps of 0.136 to 0.162 meV, a spread of 17% of their mean. With a transition under 1 K, that spread is unsure, and isn't among the values.", "The coupling makes the electrons 1 + λ = 1.55 times as heavy, and with that their heat capacity over the temperature is γ = 11.21 mJ/(mol K²) per formula unit. The bands alone give a plasma energy of E = 0.9 eV and a Fermi speed of v = 0.15 × 10⁶ m/s, in the mean over directions. Without defects, the London penetration depth is then ħc√(1 + λ)/E = 282 nm. Mitrović's fit gives a superconducting gap of Δ = 0.15 meV for the isotropic transition, and so a coherence length of ħv/(πΔ(1 + λ)) = 138 nm.", "With an eighth of the points on the mesh for the Fermi surface, λ comes out within 1%, and the transition within 0.1 K. The full mesh's density of states is within 3% of the converged one. The phonons' own mesh wasn't refined.", "The Fermi level lies on a narrow peak, where the density of states is 32% above its mean over about 0.2 eV either way. The smeared phonons don't feel that peak, and scattering would wash it out, so λ may be too high.", "The remaining notes are on the crystal's structure and ground state.", "The crystal lies 9 meV per atom above another structure of this formula, one from the Materials Project in space group Pnma.", "The magnetic order is undecided, since a rougher run with opposed spins, which are slight within the atomic spheres, ended near or below parallel spins and wasn't followed up. DFT often gives a metal weak moments that the real one lacks, so this one's may not be real.", "The ground state's bands, in r²SCAN+rVV10, touch or overlap only slightly, and that functional can close a real gap."]}, "run_times": {"this_property": ["r²SCAN single point (16 atoms, 36 k-points): 15 s on 4 vCPUs (Intel Xeon).", "r²SCAN single point (16 atoms, 252 k-points): 13 s on 16 vCPUs (Intel Xeon).", "r²SCAN relaxation (16 atoms, 96 k-points, 5 steps): 17 s on 16 vCPUs (Intel Xeon).", "r²SCAN DFPT electron–phonon coupling with its ground state, Boltzmann resistivity and Eliashberg equations (16 atoms, 4×4×4 k-mesh, 2×2×2 q-mesh, 12×12×12 fine k- and q-mesh): 25 min on 60 vCPUs (Intel Xeon).", "Together these used 25 vCPU-hours."]}}